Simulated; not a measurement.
{"formula": "Hf9Ni11", "space_group": "I4/m", "property": "orbital make-up of the electronic states", "method": {"name": "r²SCAN, with Löwdin's projections of the states", "program": "our DFT code", "known_error": "In our tests on 61 crystals, our DFT code and VASP agreed within 0.05 eV on a centre and 1 point on a share nine times in ten, but another choice of orbitals often changes a share by 10 to 60% of itself, and typically moves a centre by 0.1 eV, or by 0.3 for an early metal's d and 0.7 for a metal's p."}, "notes": ["Our DFT code projects the states on free atoms' orbitals, made orthogonal by Löwdin's method, and our own script averages over energy, so counts and shares are approximate.", "A shell's centre is the mean energy of the middle 80% of its filled states, over all its element's atoms, and its marks are the means around their 10% and 90% points. Its count includes its share of the bonds, so a formally empty shell has one too.", "Energies are from the Fermi level, and states are counted down to −12 eV, or −17 for Hf 5d. A shell may have gaps between its marks, so its centre is a mean and needn't be a level. Weight in a distant band can pull a mark far out, and the centre too.", "Densities of states are of both spins, and are converged to about 5%, except beside narrow peaks and in dips. Those at the Fermi level are averaged over about 0.1 eV, so beside a steep edge they take in its tail.", "The rest of the states lies in shells that aren't named, such as most elements' outer s, or in no orbital, as between the atoms. Most metals' empty p shells aren't projected on, so their neighbours' counts and shares take in part of that weight.", "These states are calculated without spin–orbit coupling, which would split Hf 5d."], "structure": {"cell": {"a": 9.81, "c": 6.383}, "sites": [["Hf", "2a", 0, 0, 0], ["Hf", "8h", 0.0919, 0.3102, 0], ["Hf", "8h", 0.245, 0.5862, 0], ["Ni", "2b", 0, 0, 0.5], ["Ni", "4d", 0, 0.5, 0.25], ["Ni", "16i", 0.1169, 0.7774, 0.208]], "relaxed_in": "r²SCAN", "starting_structure": "a calculated one from the Materials Project"}, "values": {"filled_shells": {"Hf 5d": {"electrons_per_atom": 3.2, "centre_eV": -2.76, "lower_mark_eV": -4.7, "upper_mark_eV": -0.5}, "Ni 3d": {"electrons_per_atom": 8.8, "centre_eV": -2.36, "lower_mark_eV": -3.6, "upper_mark_eV": -1.3}}, "states_at_the_fermi_level_per_eV_per_atom": 0.5, "mean_states_per_eV_per_atom_in_ranges_from_the_fermi_level": {"−1.5 to 0 eV": 0.76, "−0.3 to 0 eV": 0.54, "0 to 0.3 eV": 0.6, "0 to 1.5 eV": 0.82}, "shares_at_the_fermi_level_percent": {"Hf 5d": 47, "Ni 3d": 33, "the rest": 20}, "states_at_the_fermi_level_per_eV_per_atom_of_its_element": {"Hf 5d": 0.52, "Ni 3d": 0.3}}, "ground_state": {"method": "r²SCAN", "program": "our DFT code", "energy_above_hull_meV_per_atom": 76, "magnetic_order": "none"}, "notes_on_the_results": {"notes": ["Within 1.5 eV of the Fermi level the density of states, per eV and atom and averaged over about 0.1 eV, is highest (1.68) at the lower end of that range. Within 1.5 eV of the Fermi level it is lowest (0.49) at −0.10 eV."]}, "run_times": {"this_property": ["Our DFT code, r²SCAN single point with density of states (20 atoms, 7×7×7 k-mesh, 12×12×12 k-mesh for the density of states): 2.6 min on 16 vCPUs (AMD EPYC)."]}}